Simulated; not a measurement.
{"formula": "CePaMoO6", "space_group": "P-31c", "property": "relaxed structure and formation energy", "method": {"name": "r²SCAN+U (U = 1 eV on Ce and 2.7 eV on Mo)", "program": "dft", "known_error": "On oxides and halides of Ce and uranium in our tests, it missed measured formation enthalpies by 0.04 eV per atom on average."}, "notes": ["A learned potential took the relaxation's first steps, and DFT finished it. No distortion of lower symmetry was looked for, except any that an order of spins or orbitals brings, so the crystal may be unstable against one.", "The values with spin–orbit coupling rest on a further run, with no atom moved and the spins started along c. All the others leave it out.", "The hull is built from a list of measured and predicted phases of these elements, in the same method. Most of those were relaxed by a learned potential and then loosely by DFT, which in a few left the potential's cell as it was.", "The energies of the metals with a U, and of O₂, F₂ and Cl₂, each have a shift that is fitted to measured formation enthalpies.", "The formation energy is relative to Ce's fitted energy, tetragonal Pa, Mo's fitted energy and O₂'s fitted energy.", "Our list of phases has no other structure of this formula, so none was compared.", "Few compounds of Pa have been made, so a missing competing phase is likelier than usual.", "Protactinium has no stable isotope, so this crystal is radioactive.", "The formation energy isn't corrected for spin–orbit coupling.", "The gap in r²SCAN+U may be too narrow, but a U on Mo or W can also open a gap in a crystal that is really a metal.", "r²SCAN+U can choose the wrong magnetic order, or give one to a crystal that really has none."], "values": {"formation_energy_eV_per_atom": -3.239, "energy_above_hull_meV_per_atom": 169, "band_gap_eV": 0.83, "gap_is_direct": true, "least_direct_gap_eV": 0.83, "density_g_per_cm3": 7.2, "volume_Å3_per_atom": 14.44, "magnetic_order": "ferromagnetic", "kind_of_order_is_decided_in_this_method": true, "net_moment_μB_per_formula_unit": 3.0, "band_gap_with_spin_orbit_eV": 0.77, "dimensions_of_bonding": 3, "is_polar": false, "nearest_neighbours_Å": {"Mo–O": 2.12, "Pa–O": 2.18, "Ce–O": 2.3}, "neighbours": {"Ce": "6 O at 2.30 Å [CeO₆ octahedron]", "Pa": "6 O at 2.18 Å [PaO₆ octahedron, angles 82 to 96°]", "Mo": "6 O at 2.12 Å [MoO₆ octahedron, angles 85 to 95°]", "O": "1 Mo at 2.12 Å, 1 Pa at 2.18 Å and 1 Ce at 2.30 Å"}, "shortest_distances_of_other_pairs_Å": {"Pa–Mo": 3.21}, "lowest_mixture_of_other_formulas": [{"formula": "CePaO4", "space_group": "R-3m", "share_of_atoms": 0.667, "formation_energy_eV_per_atom": -4.086, "structure_is_from": "Alexandria"}, {"formula": "MoO2", "space_group": "P4_2/mnm", "share_of_atoms": 0.333, "formation_energy_eV_per_atom": -2.052, "structure_is_from": "the Materials Project"}], "energy_above_that_mixture_meV_per_atom": 169}, "structure": {"cell": {"a": 5.567, "c": 9.682}, "sites": [["Ce", "2b", 0, 0, 0], ["Pa", "2c", "1/3", "2/3", 0.25], ["Mo", "2d", "2/3", "1/3", 0.25], ["O", "12i", 0.0092, 0.3454, 0.6342]], "relaxed_in": "r²SCAN+U (U = 1 eV on Ce and 2.7 eV on Mo)", "before_relaxation": {"source": "a calculated one from the Alexandria database", "space_group": "P-31c", "cell": {"a": 5.609, "c": 9.789}, "sites": [["Ce", "2b", 0, 0, 0], ["Pa", "2c", "1/3", "2/3", 0.25], ["Mo", "2d", "2/3", "1/3", 0.25], ["O", "12i", 0.0055, 0.3422, 0.6339]]}}, "notes_on_the_results": {"notes": ["Through its 6 O, Ce shares corners with 6 Pa and 6 Mo. Through its 6 O, Pa shares edges with 3 Mo, and corners with 6 Ce. Through its 6 O, Mo shares edges with 3 Pa, and corners with 6 Ce.", "Occupations of the f and d shells' natural orbitals, out of 1 for each spin, with U = 1 eV on Ce and 2.7 eV on Mo: Ce, majority 0.15 × 2, 0.14, 0.06 × 2, 0.02, 0.00 and minority 0.08, 0.07 × 2, 0.03 × 2, 0.02, 0.00; Mo, majority 0.95, 0.92 × 2, 0.31 × 2 and minority 0.27 × 2, 0.11 × 2, 0.10.", "The band gap is direct, at Γ. Both edges of the gap belong to the majority spin. The conduction bands are as low at M, to within 0.01 eV."]}, "run_times": {"relaxation_and_ground_state": ["The learned potential PET-MAD, first guess at the structure, which DFT may not use (18 atoms): 15 s on 4 vCPUs (AMD EPYC).", "r²SCAN+U single point, 6 runs (18 atoms): from 33 s (75 k-points, light settings) to 2.9 min (96 k-points, spin-polarised, light settings) on 4 vCPUs (Intel Xeon), summing to 12 min.", "r²SCAN+U single point, 7 runs (spin-polarised): from 63 s (18 atoms, 196 k-points) to 5.0 min (36 atoms, 48 k-points, light settings) on 16 vCPUs, summing to 15 min.", "r²SCAN+U relaxation, 2 runs (18 atoms, 75 k-points, spin-polarised): 44 s (2 steps) and 93 s (6 steps) on 16 vCPUs (Intel Xeon).", "r²SCAN+U single point with band energies, 2 runs (18 atoms, 192 k-points, spin-polarised): 69 s (bands at 34 k-points) and 73 s (bands at 73 k-points) on 16 vCPUs (Intel Xeon).", "r²SCAN+U single point with band energies (18 atoms, 48 k-points, bands at 15 k-points, spin-polarised): 2.8 min on 4 vCPUs (Intel Xeon).", "r²SCAN+U+SOC single point with band energies (18 atoms, 48 k-points, bands at 15 k-points): 2.8 min on 16 vCPUs (Intel Xeon).", "Together these used 7.0 vCPU-hours."]}}